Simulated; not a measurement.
{"formula": "BiBO3", "space_group": "R3m", "property": "refractive index and optical absorption", "method": {"name": "r²SCAN by independent particles, moved to HSE06's gap, without excitons, local fields, phonons or spin–orbit coupling", "program": "dft", "known_error": "In our tests on 54 crystals with direct gaps over 1.2 eV, it missed the refractive index measured below the gap by 3% on average, while Abbe numbers were about a quarter too high, and absorption near the edge was often only half the measured."}, "notes": ["Local fields, which are strong in a molecule or a molecular ion, would lower the index most along its bonds, and can halve the birefringence.", "The onsets share the error of HSE06's gap. In our tests on 56 compounds of Tl, Pb or Bi, HSE06 without spin–orbit coupling missed the measured gap by 0.5 eV on average, and was usually too wide.", "Coordinates of k are in the reciprocal axes of the conventional cell.", "The remaining notes are on the crystal's structure and ground state.", "With spin–orbit coupling a gap in r²SCAN is usually too narrow, so it needn't be nearer the real one than the gap without."], "caution": "Some of these results are doubtful; see the notes after them.", "values": {"refractive_index_at_long_wavelengths": 2.07, "electronic_permittivity": 4.29, "refractive_index_at_589_nm": 2.12, "refractive_index_at_589_nm_by_polarisation": {"across c": 2.17, "along c": 2.02}, "birefringence_at_long_wavelengths": 0.134, "birefringence_at_589_nm": 0.153, "abbe_number": 29, "onset_of_direct_absorption_at_1_per_μm_eV": 4.94, "onset_above_band_gap_eV": 0.47, "onset_of_direct_absorption_at_10_per_μm_eV": 5.07, "direct_absorption_at_589_nm_per_μm": 0, "efficiency_of_an_ideal_solar_cell_0.5_μm_thick_by_direct_absorption_percent": 0.0}, "structure": {"cell": {"a": 5.162, "c": 8.04}, "sites": [["Bi", "3a", 0, 0, 0], ["B", "3a", 0, 0, 0.4967], ["O", "9b", 0.1532, 0.8468, 0.4836]], "relaxed_in": "r²SCAN", "starting_structure": "a calculated one from the Open Quantum Materials Database"}, "ground_state": {"method": "r²SCAN", "program": "dft", "energy_above_hull_meV_per_atom": 44, "magnetic_order": "none"}, "notes_on_the_results": {"notes": ["Every transition is moved up by 0.75 eV, which makes the least direct gap 4.94 eV, as in HSE06. The band gap in HSE06 is 4.46 eV, and without phonons nothing is absorbed between the two.", "The transition across r²SCAN's least direct gap, at the zone-boundary point k = (0.5, 0, 0.5), is allowed: its Kane energy 2|p|²/m is 2.40 eV, as a mean over polarisations (3.3 across c and 0.60 along c). Another strong transition lies only 0.10 eV higher, and isn't counted.", "The polarisations' onsets lie close together: their spread, from where one reaches 1 per μm to where all do, is 0.03 eV.", "Up to 12 eV, the mean ε₂, smoothed by 0.1 eV, has peaks of 9.1 at 7.8 eV and 2.9 at 10.9 eV.", "Spin–orbit coupling, which is left out, narrows the least direct gap by 0.37 eV, and may move the onsets by as much.", "The remaining notes are on the crystal's structure and ground state.", "Another structure of this formula, a measured one (COD 7209481) in space group P2_1/c, lies 43 meV per atom below the crystal.", "Without spin–orbit coupling, a wide gap in r²SCAN of an oxide of Bi is typically within about 10% of the measured edge of absorption."]}, "run_times": {"this_property": ["HSE06 single point with band energies (5 atoms, 108 k-points, bands at 4 k-points): 21 s on 16 vCPUs (Intel Xeon).", "r²SCAN single point with independent-particle optics (5 atoms, 7×7×7 k-mesh, 33 bands, k·p interpolation between the k-points): 22 s on 4 vCPUs (Intel Xeon).", "r²SCAN single point with independent-particle optics (5 atoms, 7×7×7 k-mesh, 1 k-point for the optics, 10 empty bands): 8 s on 4 vCPUs (Intel Xeon).", "Together these used 7.6 vCPU-minutes."]}}